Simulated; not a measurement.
{"formula": "Y3Rh4", "space_group": "R-3", "property": "optical response and colour of a metal", "method": {"name": "r²SCAN", "program": "dft", "known_error": "In our tests on 21 metals, its reflectance near 633 nm missed the measured one by 4 percentage points in the median, but by 19 to 28 in copper, TiN and AuAl₂, and in an earlier test by 38 in VN."}, "notes": ["The spectrum is that of independent particles, without local fields or spin–orbit coupling. The free electrons' damping isn't calculated, but taken as 0.1 eV. The transitions between bands are smeared by 0.1 eV, and their lifetimes, which would smooth peaks and dips, are left out.", "A reflectance is a flat surface's at normal incidence, and the colour is that of its mirror reflection in daylight. They and ε are means over polarisations. The film is free-standing and has that mean ε, and the sunlight is AM1.5G. The sphere is far smaller than the wavelength, and a value for a range is a mean over photon energy. The dip is the lowest clear local minimum from 390 to 750 nm, and its place is only rough.", "The lowest plasmon is taken as the first energy at which ε₁ rises through zero with an ε₂ under 2, or under 5 if that zero is sharp. The strongest peak of energy loss can lie far higher. Over 8 eV ε₁ often grazes zero, so the plasmon can be many eV wide, and another zero could have counted. Its energy hasn't been tested against measurement."], "structure": {"cell": {"a": 12.566, "c": 5.789}, "sites": [["Y", "18f", 0.0399, 0.2177, 0.2103], ["Rh", "3a", 0, 0, 0], ["Rh", "3b", 0, 0, 0.5], ["Rh", "18f", 0.0477, 0.2504, 0.6888]], "relaxed_in": "r²SCAN", "starting_structure": "a calculated one from the Alexandria database"}, "values": {"unscreened_plasma_energy_of_free_electrons_eV": 2.75, "polarisation_of_plasmon_and_onset": "none, as they are those of the mean ε", "lowest_plasmon_eV": 11.11, "interband_onset_eV": null, "reflectance_percent": {"450 nm": 43, "550 nm": 50, "633 nm": 52, "650 nm": 53}, "permittivity_at_633_nm": {"ε1": -0.96, "ε2": 17}, "dip_in_reflectance": {"wavelength_nm": 460, "reflectance_percent": 43}, "interband_ε2": {"0.5 eV": 73, "0.75 eV": 53, "1 eV": 39, "1.25 eV": 30, "1.5 eV": 26, "2 eV": 17, "3 eV": 14, "5 eV": 10}, "plasmonic_quality_−ε1/ε2_at_633_nm": 0.06, "colour_CIELAB": {"L*": 76, "a*": 1, "b*": 6, "C*": 6}, "sunlight_absorbed_by_an_opaque_piece_percent": 44, "daylight_through_a_10_nm_film_percent": 28, "width_of_hyperbolic_range_eV": 0.0, "absorption_of_a_small_sphere_in_water_um2_per_um3": {"400 to 700 nm": 16, "700 to 1350 nm": 5.2}, "mean_interband_ε2_from_800_to_2500_nm": 42}, "ground_state": {"method": "r²SCAN", "program": "dft", "energy_above_hull_meV_per_atom": 80, "magnetic_order": "none"}, "notes_on_the_results": {"notes": ["The free electrons' plasma energy is 2.75 eV (2.8 across c and 2.7 along c). The mean ε₁ first rises through zero at 2.33 eV, but with an ε₂ of 15 that is too damped to count as a plasmon. The lowest zero that is sharp, or has little loss, is the plasmon at 11.11 eV.", "The mean ε₂ of the transitions between bands is already over 1 at 0.3 eV, the lowest energy that is looked at, so no onset is given. A clear window, in which it stays under 1 just above the plasmon, is looked for only where the plasmon lies under 5 eV.", "At 633 nm, depending on the polarisation, it reflects 51% across c and 55% along c, a contrast of 4 points.", "The absorption of a small sphere of it in water has no strong, clear peak between 0.5 and 5 eV, but rises to 52 μm² per μm³ by 5 eV. The sphere's plasmon needs ε₁ near −3.5 and a small ε₂.", "From 2.01 eV to 2.58 eV, ε₁ is negative for one polarisation and positive for another, and that is the widest of several such stretches. But to count as hyperbolic it has to be larger in size than ε₂ in both, and no such range is 0.05 eV wide. Within that stretch it comes nearest at 2.40 eV, where ε is 1.4 + 14i across c and −1.5 + 14i along c."]}, "run_times": {"this_property": ["r²SCAN single point with independent-particle optics (14 atoms, 256 k-points, 249 bands, k·p interpolation between the k-points): 1.7 min on 16 vCPUs (Intel Xeon)."]}}